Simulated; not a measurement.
{"formula": "Y5Re2O12", "space_group": "C2/m", "property": "band gap", "method": {"name": "HSE06, without phonons or spin–orbit coupling", "program": "dft", "known_error": "We have no test on such magnets, and in our tests on 44 magnetic insulators of 3d metals HSE06 missed the measured gap by 0.7 eV on average."}, "notes": ["The least direct gap is taken within one spin.", "HSE06's band edges were sought on its k-mesh, at points where the ground state's bands lie at or near their edges, and where its own levels pointed to a narrower gap. So a place that symmetry doesn't fix is usually taken from those bands, and is only rough.", "HSE06 with spin–orbit coupling isn't set up here for magnets.", "Spin–orbit coupling, which is left out, may change this gap.", "An atomic sphere holds only a third to three quarters of a 4d or 5d ion's spin.", "Coordinates of k are in the reciprocal axes of the conventional cell.", "The remaining notes are on the crystal's structure and ground state.", "r²SCAN can choose the wrong magnetic order, or give one to a crystal that really has none."], "caution": "Some of these results are doubtful; see the notes after them.", "values": {"band_gap_eV": 0.77, "gap_type": "indirect, but nearly direct", "valence_top_at": "near k = (0, 0.44, 0.5)", "conduction_bottom_at": "near k = (0.04, 0.46, 0.02)", "least_direct_gap_eV": 0.78, "least_direct_gap_at": "near k = (0, 0.45, 0)", "band_gap_with_spin_orbit_eV": null, "sizes_of_the_largest_moments_within_atomic_spheres_μB": {"Re": 0.24}}, "structure": {"cell": {"a": 12.398, "b": 5.617, "c": 7.503, "beta": 107.91}, "sites": [["Y", "2a", 0, 0, 0], ["Y", "4i", 0.304, 0, 0.1416], ["Y", "4i", 0.3144, 0, 0.6745], ["Re", "4h", 0, 0.2129, 0.5], ["O", "4i", 0.0007, 0, 0.2943], ["O", "4i", 0.4989, 0, 0.324], ["O", "8j", 0.1541, 0.2518, 0.0742], ["O", "8j", 0.164, 0.2521, 0.5831]], "relaxed_in": "r²SCAN", "starting_structure": "a calculated one from the Materials Project"}, "ground_state": {"method": "r²SCAN", "program": "dft", "energy_above_hull_meV_per_atom": 0, "band_gap_eV": 0.1, "band_gap_with_spin_orbit_eV": 0.0, "magnetic_order": "ferromagnetic", "kind_of_order_is_decided_in_this_method": false}, "notes_on_the_results": {"notes": ["Both edges belong to the majority spin.", "HSE06 was started in more than one way, since it can stay in whichever state of an open shell it begins with.", "The run that is given began from a filling of the orbitals that a search in PBEsol+U had found, with a U on the d or f orbitals in its semilocal first stage alone.", "It ends 0.5 meV per atom below the state that HSE06 reaches from r²SCAN's moments alone, on the same structure.", "Its orbitals have less symmetry than the structure, which wasn't relaxed in that state.", "A distortion would probably widen the gap, and an edge may lie at only some of the k-points that the structure makes equivalent.", "Another state of the electrons lies only 0.5 meV per atom above this one in HSE06, and has a gap of about 0.5 eV, so the result hangs on a very small difference in energy.", "HSE06 can hold up moments and open a false gap in a compound of a 4d or 5d metal that is really a metal, as many ruthenates and molybdates are.", "The remaining notes are on the crystal's structure and ground state.", "The magnetic order is undecided, since the lowest states are too close to rank with confidence."]}, "run_times": {"this_property": ["HSE06 single point with band energies, 2 runs (19 atoms, 30 k-points, bands at 7 k-points, spin-polarised): 29 to 51 s each on 16 vCPUs (AMD EPYC).", "PBEsol+U single point, 3 runs (19 atoms, 15 k-points, spin-polarised): 6 to 21 s each on 4 vCPUs (Intel Xeon 6975P-C), summing to 43 s.", "PBEsol+U search for the lowest filling of the orbitals (19 atoms, 15 k-points, spin-polarised, light settings): 3.1 min on 4 vCPUs (Intel Xeon 6975P-C).", "PBEsol+U single point (19 atoms, 15 k-points, spin-polarised): 11 s on 4 vCPUs (AMD EPYC 9R45).", "HSE06 single point with band energies, 2 runs (19 atoms, 30 k-points, spin-polarised): 17 min (bands at 15 k-points) and 31 min (bands at 14 k-points) on 16 vCPUs (Intel Xeon).", "Together these used 13 vCPU-hours."]}}